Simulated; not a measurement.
{"formula": "Ti6Rh5Zn", "space_group": "C2/m", "property": "magnetic ground state among collinear orders", "method": {"name": "r²SCAN", "program": "dft", "known_error": "On metals with no moment on V to Ni or in an f shell in our tests, it told rightly whether a magnet has a net moment or is an antiferromagnet in 4 of 7, gave moments to 7 of 18 that have no magnetic order, and made weak magnets' moments several times too large. Its competing phases and elements may have used any of our builds. Put on one zero, their energies agreed within 0.13 meV per atom in nine of ten, but about one magnetic run in fifty ended in another state."}, "notes": ["The moments are spins alone, and a site's is that within a sphere whose radius is about 0.4 of its atom's shortest bond.", "A label such as Ti2 counts that element's sites, in the structure's order."], "caution": "Some of these results are doubtful; see the notes after them.", "structure": {"cell": {"a": 13.687, "b": 5.938, "c": 4.504, "beta": 102.82}, "sites": [["Ti", "4g", 0, 0.2494, 0], ["Ti", "8j", 0.1756, 0.2482, 0.637], ["Rh", "2c", 0, 0, 0.5], ["Rh", "4i", 0.1569, 0, 0.1141], ["Rh", "4i", 0.3452, 0, 0.8945], ["Zn", "2d", 0, 0.5, 0.5]], "relaxed_in": "r²SCAN", "starting_structure": "a calculated one from the Alexandria database"}, "values": {"magnetic_order": "antiferromagnetic", "kind_of_order_is_decided_in_this_method": true, "net_moment_μB_per_formula_unit": 0.0, "site_moments_μB": {"Ti2": [0.48, -0.48]}, "list_of_orders": [{"order": "the ground state's order (spins opposed in all of the Ti2–Ti2 pairs at 3.39 Å and all at 4.64 Å)", "energy_meV_per_magnetic_atom": -1.9}, {"order": "spins opposed in all of the Ti2–Ti2 pairs at 3.39 Å and none at 4.64 Å (0.2 μB on Ti)", "energy_meV_per_magnetic_atom": -1.7}, {"order": "no moments", "energy_meV_per_magnetic_atom": 0}]}, "ground_state": {"method": "r²SCAN", "program": "dft", "energy_above_hull_meV_per_atom": 45}, "notes_on_the_results": {"notes": ["By their coarse meshes of k-points, the list's energies can be several meV off.", "Spins are parallel out to 2.99 Å, and opposed in all of the Ti2–Ti2 pairs at 3.45 Å and in none at 3.95 Å. Only some starts reach its moments, and DFT often gives such a metal moments that the real one lacks, so this one's may not be real.", "This is the lowest state found from 20 collinear starts. The list's distances and energies, per magnetic atom, are from rougher runs with fewer k-points, on the structure to which parallel spins first relaxed. With the two compared states relaxed and with the full k-points, this state lies 8.9 meV per magnetic atom below parallel spins. The atoms that count as magnetic here are 2/3 of the Ti.", "Parallel spins gain 10.3 meV per magnetic atom over the state without moments, to which they first led, when they are relaxed from the opposed order's symmetrised structure and larger moments. That shifts atoms by up to 0.06 Å, and the gain includes any tilts or other moves that come with it. The comparison of the orders is with that state."]}}